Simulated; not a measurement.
{"formula": "Sr3CaPo4", "space_group": "Cmmm", "property": "Bader charges", "method": {"name": "r²SCAN+rVV10, with Bader's analysis of the density", "program": "our DFT code", "known_error": "In our tests on over 100 crystals, our DFT code's and VASP's mean charges of an element differed by 0.01 e in the median, and by about 0.3 e at most, in perchlorates, where our DFT code's match a calculation with all the electrons."}, "notes": ["A Bader charge is not an oxidation state: in a salt it's usually smaller, and in an alloy it also counts how the atoms share the space.", "Our own script averages the atoms' charges, and gives any maximum of the density on a bond between two like atoms of a non-metal or metalloid to those atoms.", "The values leave out spin–orbit coupling.", "The remaining notes are on the crystal's structure and ground state.", "Nearly all the compounds of Po from which the hull is built are copies of like elements' compounds, so a missing competing phase is likelier than usual.", "Without spin–orbit coupling, the gap in r²SCAN+rVV10 of a compound of Pb, Bi or Po can be far wider than the real one, as it is in PbTe and Bi₂Te₃.", "With spin–orbit coupling a gap in r²SCAN+rVV10 is usually too narrow, so it needn't be nearer the real one than the gap without."], "structure": {"cell": {"a": 9.528, "b": 13.473, "c": 4.763}, "sites": [["Sr", "2a", 0, 0, 0], ["Sr", "4f", 0.25, 0.25, 0.5], ["Ca", "2b", 0.5, 0, 0], ["Po", "4h", 0.2584, 0, 0.5], ["Po", "4i", 0, 0.2542, 0]], "relaxed_in": "r²SCAN+rVV10", "starting_structure": "a guess, made by putting other elements into another crystal's structure, with its cell estimated from like compounds, by learned potentials and a fit to DFT's volumes"}, "values": {"mean_charges_e": {"Sr": 1.45, "Ca": 1.47, "Po": -1.46}, "mean_basin_volumes_Å3": {"Sr": 21.1, "Ca": 16.0, "Po": 56.6}}, "ground_state": {"method": "r²SCAN+rVV10", "program": "our DFT code", "energy_above_hull_meV_per_atom": 7, "magnetic_order": "none"}, "run_times": {"this_property": ["Our DFT code, r²SCAN+rVV10 single point with Bader charges (8 atoms, 120 k-points): 48 s on 4 vCPUs (Intel Xeon)."]}}